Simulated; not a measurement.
{"formula": "La2Y", "space_group": "R-3m", "property": "Bader charges", "method": {"name": "r²SCAN, with Bader's analysis of the density", "program": "our DFT code", "known_error": "In our tests on over 100 crystals, our DFT code's and VASP's mean charges of an element differed by 0.01 e in the median, and by about 0.3 e at most, in perchlorates, where our DFT code's match a calculation with all the electrons."}, "notes": ["A Bader charge is not an oxidation state: in a salt it's usually smaller, and in an alloy it also counts how the atoms share the space.", "Our own script averages the atoms' charges, and gives any maximum of the density on a bond between two like atoms of a non-metal or metalloid to those atoms."], "caution": "Some of these results are doubtful; see the notes after them.", "structure": {"cell": {"a": 3.744, "c": 27.166}, "sites": [["La", "6c", 0, 0, 0.2229], ["Y", "3a", 0, 0, 0]], "relaxed_in": "r²SCAN", "starting_structure": "a calculated one from the Alexandria database"}, "values": {"mean_charges_e": null}, "ground_state": {"method": "r²SCAN", "program": "our DFT code", "energy_above_hull_meV_per_atom": 47, "magnetic_order": "ferromagnetic"}, "notes_on_the_results": {"notes": ["A run for this analysis departs from the ground state's: a moment differs by 0.39 μB. So one of the two isn't converged, or they are in different states. For that reason its figures, which follow, don't count as the crystal's values.", "Bader charges, in e, as each element's mean: La −0.12 and Y +0.25.", "The atoms' regions have mean volumes, in Å³, of: La 38.7 and Y 32.5.", "The remaining notes are on the crystal's structure and ground state.", "Another structure of this formula, one from Alexandria in space group Immm, lies 9 meV per atom below the crystal.", "DFT often gives a metal weak moments that the real one lacks, so this one's may not be real."]}, "run_times": {"this_property": ["Our DFT code, r²SCAN single point with Bader charges, 2 runs (3 atoms, 3,136 k-points, spin-polarised): 59 to 72 s each on 16 vCPUs."]}}